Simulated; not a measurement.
{"formula": "AgNbO3", "space_group": "Pm-3m", "property": "Bader charges", "method": {"name": "r²SCAN, with Bader's analysis of the density", "program": "our DFT code", "known_error": "In our tests on over 100 crystals, our DFT code's and VASP's mean charges of an element differed by 0.01 e in the median, and by about 0.3 e at most, in perchlorates, where our DFT code's match a calculation with all the electrons."}, "notes": ["A Bader charge is not an oxidation state: in a salt it's usually smaller, and in an alloy it also counts how the atoms share the space.", "Our own script averages the atoms' charges, and gives any maximum of the density on a bond between two like atoms of a non-metal or metalloid to those atoms.", "The remaining notes are on the crystal's structure and ground state.", "A real form can lie above another if it is made at high pressure or temperature. DFT can also misrank two forms, as r²SCAN puts rutile above anatase, and hcp Co above bcc.", "r²SCAN puts Cu's and Ag's filled d levels too high, so such a compound's gap is typically 0.8 to 1.5 eV too narrow, and can close."], "values": {"mean_charges_e": {"Ag": 0.74, "Nb": 2.92, "O": -1.22}, "mean_basin_volumes_Å3": {"Ag": 17.3, "Nb": 8.7, "O": 12.1}}, "structure": {"cell": {"a": 3.961}, "sites": [["Ag", "1a", 0, 0, 0], ["Nb", "1b", 0.5, 0.5, 0.5], ["O", "3c", 0, 0.5, 0.5]], "relaxed_in": "r²SCAN", "starting_structure": "a calculated one from the Materials Project"}, "ground_state": {"method": "r²SCAN", "program": "our DFT code", "energy_above_hull_meV_per_atom": 45, "magnetic_order": "none"}, "notes_on_the_results": {"notes": ["The remaining notes are on the crystal's structure and ground state.", "The crystal lies 45 meV per atom above another structure of this formula, one built by analogy in space group C2/m.", "Another structure of this formula, a measured one (COD 1100916) in space group Pbcm, lies 29 meV per atom below the crystal."]}, "run_times": {"this_property": ["Our DFT code, r²SCAN single point with Bader charges (5 atoms, 686 k-points): 5 s on 4 vCPUs (AMD EPYC)."]}}